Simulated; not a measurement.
{"formula": "Sc5MgIr6", "space_group": "Immm", "property": "orbital make-up of the electronic states", "method": {"name": "r²SCAN, with Löwdin's projections of the states", "program": "our DFT code", "known_error": "In our tests on 61 crystals, our DFT code and VASP agreed within 0.05 eV on a centre and 1 point on a share nine times in ten, but another choice of orbitals often changes a share by 10 to 60% of itself, and typically moves a centre by 0.1 eV, or by 0.3 for an early metal's d and 0.7 for a metal's p."}, "notes": ["Our DFT code projects the states on free atoms' orbitals, made orthogonal by Löwdin's method, and our own script averages over energy, so counts and shares are approximate.", "A shell's centre is the mean energy of the middle 80% of its filled states, over all its element's atoms, and its marks are the means around their 10% and 90% points. Its count includes its share of the bonds, so a formally empty shell has one too.", "Energies are from the Fermi level, and states are counted down to −12 eV, or −17 for Sc 3d. A shell may have gaps between its marks, so its centre is a mean and needn't be a level. Weight in a distant band can pull a mark far out, and the centre too.", "Densities of states are of both spins, and are converged to about 5%, except beside narrow peaks and in dips. Those at the Fermi level are averaged over about 0.1 eV, so beside a steep edge they take in its tail.", "The rest of the states lies in shells that aren't named, such as most elements' outer s, or in no orbital, as between the atoms. Most metals' empty p shells aren't projected on, so their neighbours' counts and shares take in part of that weight.", "The d shell of Sc is wide enough to take in part of the neighbours' states, so its weight in the filled states and at the Fermi level can be too high.", "These states are calculated without spin–orbit coupling, which would split Ir 5d."], "structure": {"cell": {"a": 4.51, "b": 6.39, "c": 13.521}, "sites": [["Sc", "2a", 0, 0, 0], ["Sc", "4i", 0, 0, 0.3374], ["Sc", "4j", 0.5, 0, 0.1672], ["Mg", "2d", 0.5, 0, 0.5], ["Ir", "4h", 0, 0.2524, 0.5], ["Ir", "8l", 0, 0.2491, 0.1673]], "relaxed_in": "r²SCAN", "starting_structure": "a calculated one from the Alexandria database"}, "values": {"filled_shells": {"Sc 3d": {"electrons_per_atom": 1.9, "centre_eV": -2.72, "lower_mark_eV": -4.6, "upper_mark_eV": -0.6}, "Ir 5d": {"electrons_per_atom": 8.1, "centre_eV": -2.72, "lower_mark_eV": -4.2, "upper_mark_eV": -1.4}}, "states_at_the_fermi_level_per_eV_per_atom": 0.26, "mean_states_per_eV_per_atom_in_ranges_from_the_fermi_level": {"−1.5 to 0 eV": 0.58, "−0.3 to 0 eV": 0.35, "0 to 0.3 eV": 0.18, "0 to 1.5 eV": 0.38}, "shares_at_the_fermi_level_percent": {"Sc 3d": 37, "Ir 5d": 27, "the rest": 36}, "states_at_the_fermi_level_per_eV_per_atom_of_its_element": {"Sc 3d": 0.22, "Ir 5d": 0.14}}, "ground_state": {"method": "r²SCAN", "program": "our DFT code", "energy_above_hull_meV_per_atom": 0, "magnetic_order": "none"}, "notes_on_the_results": {"notes": ["Within 1.5 eV of the Fermi level the density of states, per eV and atom and averaged over about 0.1 eV, is highest (1.23) at the lower end of that range. Within 1.5 eV of the Fermi level it is lowest (0.10) at +0.40 eV."]}, "run_times": {"this_property": ["Our DFT code, r²SCAN single point with density of states (12 atoms, 8×8×8 k-mesh, 15×15×15 k-mesh for the density of states): 62 s on 16 vCPUs (AMD EPYC)."]}}